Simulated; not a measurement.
{"formula": "AgZn2BO4", "space_group": "I-42m", "property": "shifts of the vibrations at Γ with pressure", "method": {"name": "harmonic modes at Γ, from force constants by perturbation theory in r²SCAN, in cells with 2% less and more volume, with the shape and atoms relaxed", "program": "The DFT code, with our own scripts for the modes and their slopes", "known_error": "In our tests on 14 insulators without moments, half of 62 measured slopes, all under 10 cm⁻¹ per GPa, were met within 0.4, and nine in ten within 1.1."}, "notes": ["A Grüneisen parameter is −d ln ν/d ln V, and a slope is that times the frequency over the bulk modulus, both at zero pressure and 0 K.", "In our tests, two codes' Grüneisen parameters differed by up to 0.15 for lines above 170 cm⁻¹, and mostly by up to 0.4 for those from 90 to 150, and none under 90 was compared. For a line near 90 cm⁻¹ that pressure softens fast, they were −5.9 and −4.4.", "Polar modes are taken at their transverse frequencies.", "The remaining notes are on the crystal's structure and ground state.", "r²SCAN puts Cu's and Ag's filled d levels too high, so such a compound's gap is typically 0.8 to 1.5 eV too narrow, and can close."], "structure": {"cell": {"a": 4.756, "c": 7.341}, "sites": [["Ag", "2a", 0, 0, 0], ["Zn", "4d", 0, 0.5, 0.25], ["B", "2b", 0, 0, 0.5], ["O", "8i", 0.1784, 0.1784, 0.3807]], "relaxed_in": "r²SCAN", "starting_structure": "a calculated one from the Alexandria database"}, "values": {"highest_mode_slope_cm-1_per_GPa": 6.3, "highest_mode_gruneisen_parameter": 1.16, "least_gruneisen_parameter_of_modes_from_50_cm-1": -1.6, "modes": [{"frequency_cm-1": 83, "symmetry": "E", "allowed_in": "Raman and infrared", "gruneisen_parameter": -1.6, "slope_cm-1_per_GPa": -0.8, "kinetic_energy_and_motion": "Ag 52%, Zn 33%"}, {"frequency_cm-1": 102, "symmetry": "B2", "allowed_in": "Raman and infrared", "gruneisen_parameter": 2.9, "slope_cm-1_per_GPa": 1.9, "kinetic_energy_and_motion": "Ag 65%, Zn 23%"}, {"frequency_cm-1": 140, "symmetry": "B1", "allowed_in": "Raman", "gruneisen_parameter": 0.7, "slope_cm-1_per_GPa": 0.7, "kinetic_energy_and_motion": "Zn 99%"}, {"frequency_cm-1": 208, "symmetry": "E", "allowed_in": "Raman and infrared", "gruneisen_parameter": 1.51, "slope_cm-1_per_GPa": 2.0, "kinetic_energy_and_motion": "Zn 96%"}, {"frequency_cm-1": 247, "symmetry": "B2", "allowed_in": "Raman and infrared", "gruneisen_parameter": 1.03, "slope_cm-1_per_GPa": 1.6, "kinetic_energy_and_motion": "O 60%, Zn 34%; shifts BO₄ groups"}, {"frequency_cm-1": 288, "symmetry": "E", "allowed_in": "Raman and infrared", "gruneisen_parameter": 0.99, "slope_cm-1_per_GPa": 1.8, "kinetic_energy_and_motion": "O 77%"}, {"frequency_cm-1": 371, "symmetry": "E", "allowed_in": "Raman and infrared", "gruneisen_parameter": 2.09, "slope_cm-1_per_GPa": 4.9, "kinetic_energy_and_motion": "O 74%, Zn 22%; stretches Zn–O"}, {"frequency_cm-1": 474, "symmetry": "A2", "allowed_in": "neither Raman nor infrared", "gruneisen_parameter": 1.66, "slope_cm-1_per_GPa": 5.0, "kinetic_energy_and_motion": "O 100%; turns BO₄ groups"}, {"frequency_cm-1": 476, "symmetry": "A1", "allowed_in": "Raman", "gruneisen_parameter": 0.18, "slope_cm-1_per_GPa": 0.5, "kinetic_energy_and_motion": "O 100%; bends BO₄ groups"}, {"frequency_cm-1": 555, "symmetry": "B1", "allowed_in": "Raman", "gruneisen_parameter": 1.38, "slope_cm-1_per_GPa": 4.8, "kinetic_energy_and_motion": "O 99%; bends BO₄ groups"}, {"frequency_cm-1": 620, "symmetry": "B2", "allowed_in": "Raman and infrared", "gruneisen_parameter": 0.48, "slope_cm-1_per_GPa": 1.9, "kinetic_energy_and_motion": "O 93%; bends BO₄ groups"}, {"frequency_cm-1": 652, "symmetry": "E", "allowed_in": "Raman and infrared", "gruneisen_parameter": 1.11, "slope_cm-1_per_GPa": 4.6, "kinetic_energy_and_motion": "O 96%; bends BO₄ groups"}, {"frequency_cm-1": 814, "symmetry": "A1", "allowed_in": "Raman", "gruneisen_parameter": 0.89, "slope_cm-1_per_GPa": 4.6, "kinetic_energy_and_motion": "O 100%; stretches B–O symmetrically"}, {"frequency_cm-1": 851, "symmetry": "B2", "allowed_in": "Raman and infrared", "gruneisen_parameter": 1.21, "slope_cm-1_per_GPa": 6.5, "kinetic_energy_and_motion": "B 83%, O 17%; stretches B–O antisymmetrically"}, {"frequency_cm-1": 869, "symmetry": "E", "allowed_in": "Raman and infrared", "gruneisen_parameter": 1.16, "slope_cm-1_per_GPa": 6.3, "kinetic_energy_and_motion": "B 83%, O 17%; stretches B–O antisymmetrically"}], "bulk_modulus_GPa": 158, "percent_change_of_axes_for_1_percent_of_volume": {"a": 0.14, "c": 0.72}}, "ground_state": {"method": "r²SCAN", "program": "dft", "energy_above_hull_meV_per_atom": 45, "magnetic_order": "none"}, "notes_on_the_results": {"notes": ["A separate calculation of its harmonic spectrum, by frozen waves, found no imaginary mode at its own wavevectors."]}, "run_times": {"this_property": ["r²SCAN relaxation in a fixed cell, 7 runs (8 atoms, 432 k-points): from 11 s (1 step) to 30 s (3 steps) on 4 vCPUs (AMD EPYC), summing to 2.2 min.", "r²SCAN DFPT Γ-point phonons with their ground state, 3 runs (8 atoms, 200 k-points): 20 to 42 s each on 16 vCPUs (Intel Xeon), summing to 95 s.", "Together these used 34 vCPU-minutes."]}}